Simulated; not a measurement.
{"formula": "BiSn3Se6", "space_group": "P2_1/m", "property": "surface energy and work function", "of": {"face": "(0 0 1)", "terminations": ["Se, with Sn at 0.80 Å beneath it as cut", "SnSe, with SnSe2 at 1.89 Å beneath it as cut"]}, "method": {"name": "r²SCAN+rVV10 on a slab", "program": "dft", "known_error": "In our r²SCAN tests, work functions were 0.2 eV too low on average and up to 0.7 (37 faces of 16 crystals), and five elements' mean surface energies within 21% of measurement; compounds' are untested."}, "notes": ["The surface stress is rough: in our test on one face of a metal, it went from 0.8 to 1.9 N/m with the mesh and the thickness.", "Layers, chains or molecules can stay where the learned potential left them, with forces under the limit, so the outer atoms' moves are unsure.", "The slab's two sides differ, so its energy and stress are their means, and any pair of numbers is in the order of the terminations.", "The slab is bare and stoichiometric. A learned potential (PET-OMat) chose its cut and starting positions, from which r²SCAN+rVV10 relaxed it, with its middle held. A reconstruction may have been missed, and no other thickness was tried.", "The values leave out spin–orbit coupling."], "values": {"mean_surface_energy_J_per_m2": 0.27, "work_function_eV": [5.47, 4.83], "mean_tensile_surface_stress_averaged_over_directions_N_per_m": 0.4, "outer_atoms_move_out_from_slab_middle_A": [{"Se": -0.25}, {"Se": 0.07, "Sn": 0.13}]}, "structure": {"cell": {"a": 10.384, "b": 3.969, "c": 13.64, "beta": 100.86}, "sites": [["Bi", "2e", 0.1706, 0.25, 0.4569], ["Sn", "2e", 0.3543, 0.25, 0.9277], ["Sn", "2e", 0.5832, 0.25, 0.6834], ["Sn", "2e", 0.9368, 0.25, 0.2083], ["Se", "2e", 0.0423, 0.25, 0.6337], ["Se", "2e", 0.0961, 0.25, 0.9338], ["Se", "2e", 0.2319, 0.25, 0.2569], ["Se", "2e", 0.6145, 0.25, 0.9292], ["Se", "2e", 0.6379, 0.25, 0.4868], ["Se", "2e", 0.6747, 0.25, 0.2128]], "relaxed_in": "r²SCAN+rVV10", "starting_structure": "a calculated one from the Alexandria database", "slab": {"atoms": 20, "thickness_A": 13.4, "surface_cell": {"a": 3.97, "b": 10.38, "gamma": 90.0}}}, "ground_state": {"method": "r²SCAN+rVV10", "program": "dft", "energy_above_hull_meV_per_atom": 42, "magnetic_order": "none"}, "notes_on_the_results": {"notes": ["The cut breaks 7.3 Sn–Se (2.91 to 3.01 Å) bonds per nm², besides 2.4 Sn–Se (3.31 Å) contacts, for the two new faces together.", "Another cut of this face gives 0.36 J/m²."]}, "run_times": {"this_property": ["The learned potential PET-OMat, first guess at the structure, which DFT may not use (20 atoms): 15 s on 4 vCPUs (AMD EPYC).", "The learned potential PET-OMat, screening and relaxations of candidate slabs, 4 runs: from 66 s (at most 112 atoms, 1 face) to 5.1 min (at most 112 atoms, 13 faces) on 16 vCPUs (AMD EPYC), summing to 12 min.", "r²SCAN+rVV10 relaxation in a fixed cell, 5 runs (cell with vacuum): from 84 s (20 atoms, 40 k-points, 8 steps) to 3.7 min (40 atoms, 30 k-points, 11 steps) on 16 vCPUs, summing to 9.6 min.", "r²SCAN+rVV10 single point, 8 runs: from 34 s (20 atoms, 448 k-points) to 4.0 min (40 atoms, 56 k-points, cell with vacuum) on 16 vCPUs, summing to 12 min.", "Together these used 8.9 vCPU-hours.", "These runs were for 5 cuts of its faces together."]}}